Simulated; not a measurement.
{"material": "amorphous Al₅₉Si₄₁ oxide", "nominal_atomic_percent": {"Al": 21.81, "O": 63.03, "Si": 15.16}, "how_its_cells_were_made": "The learned potential PET-MAD-S 1.6 cooled 6 melts of about 100 atoms (starting temperature 3800 to 4400 K) at 83 to 97 K/ps, with its pressure corrected to DFT's, to 45% of their starting temperature, and then to 300 K in a few ps. VASP, in r²SCAN+rVV10 without spin, then relaxed each glass's atoms and volume at 0 K. Springs kept the hot anions from pairing. So fast a quench leaves more disorder than a real glass has, and the composition may really crystallise or unmix.", "cell": "Number 4 of 6. One cell's values scatter about the glass's.", "atoms_in_the_cell": {"Al": 22, "O": 63, "Si": 15}, "structure": {"method": "A learned potential's quench, last relaxed in r²SCAN+rVV10 by our DFT code.", "cubic_cell_side_angstrom": 10.844, "positions_angstrom": {"Al": [[6.89, 2.57, 3.12], [1.23, 3.86, 9.49], [4.16, 5.51, 0.75], [5.88, 2.58, 5.64], [3.66, 9.07, 7.98], [0.95, 5.17, 1.34], [5.45, 10.76, 9.62], [8.81, 10.03, 6.95], [0.64, 0.31, 3.0], [10.68, 0.7, 9.43], [0.72, 1.96, 5.65], [0.75, 10.05, 7.43], [2.45, 7.06, 10.32], [9.87, 7.38, 0.04], [10.4, 3.3, 3.27], [4.69, 0.93, 1.27], [1.47, 9.49, 10.44], [5.48, 8.44, 0.32], [9.22, 4.25, 10.57], [3.1, 9.54, 2.57], [9.98, 3.45, 7.83], [2.52, 10.34, 5.47]], "O": [[4.32, 7.11, 0.02], [8.43, 0.45, 1.09], [4.18, 10.79, 5.38], [10.59, 7.37, 4.69], [8.67, 6.23, 3.26], [10.59, 10.46, 10.83], [1.96, 10.24, 3.78], [8.89, 4.59, 8.7], [2.89, 3.12, 8.59], [2.43, 5.77, 0.77], [3.57, 2.18, 1.96], [10.75, 2.48, 9.15], [3.0, 5.04, 6.78], [9.97, 2.57, 6.29], [6.92, 0.85, 9.8], [6.12, 1.29, 4.32], [7.46, 9.06, 7.3], [1.08, 1.25, 1.59], [0.11, 4.64, 10.67], [9.53, 7.1, 9.21], [1.05, 6.88, 6.9], [7.09, 6.61, 8.25], [5.93, 6.54, 4.04], [9.29, 6.36, 6.75], [4.41, 1.53, 10.36], [10.57, 4.71, 4.32], [4.46, 10.78, 2.79], [1.33, 10.66, 9.01], [6.18, 7.92, 1.83], [10.18, 10.15, 2.63], [4.93, 7.95, 7.5], [0.25, 1.81, 3.98], [9.85, 0.07, 8.05], [0.13, 6.38, 2.24], [8.28, 2.84, 10.75], [1.22, 3.69, 2.29], [8.97, 8.61, 0.83], [10.29, 8.9, 6.76], [6.26, 8.81, 9.61], [6.37, 1.82, 1.54], [4.48, 5.09, 2.39], [2.16, 2.75, 6.0], [1.07, 0.36, 6.12], [0.62, 4.4, 7.77], [9.45, 3.98, 1.93], [8.54, 2.5, 3.94], [0.76, 7.79, 10.74], [8.7, 0.3, 5.6], [6.11, 9.3, 4.16], [5.87, 3.73, 4.25], [2.3, 9.24, 6.81], [4.7, 2.94, 6.76], [6.98, 4.51, 2.34], [5.09, 10.2, 0.44], [2.1, 5.7, 9.14], [4.45, 10.56, 8.28], [2.37, 9.72, 1.06], [4.56, 4.22, 10.46], [3.93, 8.17, 3.23], [7.44, 2.56, 6.36], [2.22, 3.01, 10.81], [2.69, 8.53, 9.38], [8.64, 5.82, 0.51]], "Si": [[2.07, 2.47, 1.57], [5.72, 5.1, 3.34], [7.51, 1.49, 0.28], [10.48, 7.36, 6.29], [9.5, 10.07, 1.18], [8.61, 1.88, 5.5], [1.73, 5.63, 7.57], [3.22, 3.43, 6.96], [5.54, 7.99, 3.31], [10.27, 6.17, 3.68], [8.64, 6.22, 8.25], [3.74, 2.94, 10.04], [6.4, 8.12, 8.1], [5.26, 10.7, 4.21], [8.42, 5.24, 2.03]]}}, "density": {"method": "The volume that VASP's r²SCAN+rVV10 gave after the learned potential's quench.", "known_error": "It was 4% from the measured density (root mean square) in 45 oxide glasses and dense films.", "g_per_cm3": 2.63}, "thermal_conductivity": {"method": "Calculated by the harmonic theory of Allen and Feldman, in r²SCAN+rVV10 without spin, by our plane-wave PAW DFT code. That relaxed the cell's atoms again at its volume, to 0.003 eV/Å, and found its force constants by perturbation theory, at 500 eV and Γ. They were interpolated to 4×4×4 wavevectors, with the long-ranged forces of the Born charges. A mode's diffusivity sums its couplings to the others by the heat flux, and we gave that sum's delta function a Gaussian's standard deviation of 1.5 meV, which is four spacings of the lower half of the modes. The modes have Bose–Einstein statistics, and the structure is frozen at every temperature. Anharmonicity, the long free paths of sound waves, any electrons' heat and a film's interfaces are left out.", "known_error": "It usually reads low, and it failed its check on films. For about 55 bulk oxide glasses at room temperature, it gave a median 0.8 of the measured value, and 0.65 to 1.1 for eight in ten. About a quarter of those were measured as diffusivities, which we multiplied by our own heat capacities. For 19 oxide and nitride films the median was 0.8 too, but that range was 0.5 to 1.6, and it predicted the changes between one laboratory's films no better than assuming none. In–Zn and In–Ga–Zn oxides read 0.45 to 0.75, and no oxide of Hf or Zr could be checked. Other temperatures are nearly unchecked, and the cold values can be much lower still, as Si₃N₄'s was at 100 K.", "at_300_k_w_per_m_k": 0.988, "along_x_y_and_z_at_300_k_w_per_m_k": [0.967, 1.09, 0.901], "by_temperature_w_per_m_k": {"100 K": 0.428, "150 K": 0.636, "200 K": 0.79, "250 K": 0.903, "300 K": 0.988, "400 K": 1.1, "500 K": 1.17, "600 K": 1.21}}, "dielectric_response": {"method": "Perturbation theory in r²SCAN+rVV10 by our DFT code, on a shifted 2×2×2 mesh, with the ions' part from the harmonic modes at Γ. One soft mode can dominate that part in a cell.", "known_error": "These weren't themselves checked against measurements. In 356 oxide cells both constants were a median 2% above those of a method in VASP, whose static constant erred by about 25% against measured oxides. That one was 1.6 to 1.8 times too high for five of nine films with much La or Zr, and only 0.4 to 0.6 of the four highest measured constants, those of Nb₂O₅, SrTa₂O₆, LaLuO₃ and a bismuth borate.", "electronic_dielectric_constant": 2.44, "static_dielectric_constant": 5.96, "mean_born_charges_e": {"Al": 2.7, "O": -1.68, "Si": 3.11}}, "run_times": ["r²SCAN+rVV10 relaxation, perturbation theory with a field and Allen–Feldman sums in our DFT code (100 atoms): 316 s on 16 vCPUs (AMD EPYC)."]}